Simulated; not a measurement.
{"formula": "TlPuSe2", "space_group": "P6_3/mmc", "property": "effective masses", "method": {"name": "r²SCAN+rVV10 without spin–orbit coupling or phonons, as the bare bands' conductivity masses, averaged over each edge's carriers at 300 K", "program": "The DFT code and BoltzTraP2 26.3.1", "known_error": "We have no test on magnets or on bands as narrow as its electrons', whose masses depend strongly on the functional, and whose real carriers often hop as small polarons."}, "notes": ["A carrier's mass is the harmonic mean over directions.", "The distance to the next band is the least at one k-point, among the states within 0.1 eV of the edge.", "The masses are averaged over magnetic domains.", "The moments are held in their order, which a real crystal may have lost at 300 K. Another order, even of nearly the same energy, can halve or double a heavy mass.", "Values are capped at 50 mₑ. A heavier mass is only rough, and the interpolation's noise can make it far too light.", "In reality an actinide's 5f bands are much changed by spin–orbit coupling and by correlation, which are left out, so the figures for any edge that is made of them are only a rough guide.", "Coordinates of k are in the reciprocal axes of the conventional cell.", "The remaining notes are on the crystal's structure and ground state.", "A partly filled 5f shell has several states in r²SCAN, and a calculation can end in one that is up to 0.1 eV per atom above the lowest, with another gap and another ranking of the magnetic orders.", "r²SCAN puts the filled 5f levels of plutonium too high and the empty ones too low, so the real gap may be much wider than r²SCAN's.", "r²SCAN+rVV10 can choose the wrong magnetic order, or give one to a crystal that really has none."], "caution": "Some of these results are doubtful; see the notes after them.", "values": {"electron_mass_mₑ": 8.4, "electron_masses_by_direction_mₑ": {"in the ab plane": 5.9, "along c": "over 50"}, "electron_density_of_states_mass_mₑ": 7.5, "effective_density_of_conduction_states_at_300_K_per_cm3": 5.2e+20, "conduction_bottom_at": "near k = (0.33, 0.32, 0.5)", "distance_to_the_next_conduction_band_of_its_spin_eV": 0.0, "hole_mass_mₑ": 0.65, "hole_masses_by_direction_mₑ": {"in the ab plane": 0.43, "along c": "over 50"}, "hole_density_of_states_mass_mₑ": 1.1, "effective_density_of_valence_states_at_300_K_per_cm3": 2.9e+19, "valence_top_at": "Γ", "distance_to_the_next_valence_band_of_its_spin_eV": 0.53}, "structure": {"cell": {"a": 4.251, "c": 15.289}, "sites": [["Tl", "2c", "1/3", "2/3", 0.25], ["Pu", "2a", 0, 0, 0], ["Se", "4f", "1/3", "2/3", 0.604]], "relaxed_in": "r²SCAN+rVV10", "starting_structure": "a calculated one from the Alexandria database"}, "ground_state": {"method": "r²SCAN+rVV10", "program": "dft", "energy_above_hull_meV_per_atom": 0, "magnetic_order": "antiferromagnetic", "kind_of_order_is_decided_in_this_method": false}, "notes_on_the_results": {"notes": ["Electrons, whose edge lies at a point near k = (0.33, 0.32, 0.5): 5.91 mₑ in the ab plane and 59 along c, with a harmonic mean of 8.45. Their density-of-states mass, with all bands and valleys, is 7.51 mₑ. At the edge's own wavevector, the next band of its spin lies 0.09 eV higher. Among the states within 0.1 eV of the edge, that vertical distance falls to zero.", "Holes, whose edge lies at Γ: 0.43 mₑ in the ab plane and 320 along c, with a harmonic mean of 0.65. Their density-of-states mass, with all bands and valleys, is 1.11 mₑ. At the edge's own wavevector, the next band of its spin lies 0.64 eV lower. Among the states within 0.1 eV of the edge, that vertical distance falls to about 0.53 eV.", "The gap of these bands, 0.27 eV, is well under HSE06's, 1.72, so their edges may be other states than the real ones, or have other shapes.", "The remaining notes are on the crystal's structure and ground state.", "The ground state's moments on plutonium are the spins alone, without the orbital moments that spin–orbit coupling brings. The real moments on plutonium, and their order, may be quite different, or they may vanish.", "The magnetic order is undecided, since the lowest states are too close to rank with confidence.", "The gap depends on the order: in r²SCAN+rVV10 and on the same k-points, another state, with a net moment of 5.0 μB per formula unit, has a gap that is 0.11 eV narrower.", "A distortion to a lower symmetry strains the crystal by up to 0.7% and shifts atoms by up to 0.03 Å, which is averaged out in the structure that is given."]}, "run_times": {"this_property": ["r²SCAN+rVV10 single point with band energies, 5 runs (8 atoms, 168 k-points, spin-polarised): from 69 s (bands at 190 k-points) to 1.8 min (bands at 320 k-points) on 16 vCPUs (Intel Xeon), summing to 6.8 min.", "BoltzTraP2, band interpolation and Boltzmann transport (8 atoms, 6 bands, 520 irreducible k-points): 10 s on 4 vCPUs (Intel Xeon).", "Together these used 1.8 vCPU-hours."]}}